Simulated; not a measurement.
{"formula": "MnCoSn4", "space_group": "I4/m", "property": "Bader charges", "method": {"name": "r²SCAN, with Bader's analysis of the density", "program": "our DFT code", "known_error": "In our tests on over 100 crystals, our DFT code's and VASP's mean charges of an element differed by 0.01 e in the median, and by about 0.3 e at most, in perchlorates, where our DFT code's match a calculation with all the electrons."}, "notes": ["A Bader charge is not an oxidation state: in a salt it's usually smaller, and in an alloy it also counts how the atoms share the space.", "Our own script averages the atoms' charges, and gives any maximum of the density on a bond between two like atoms of a non-metal or metalloid to those atoms.", "Electrons between the atoms, as in an electride, count as an atom's unless the density has a maximum there.", "The values leave out spin–orbit coupling.", "The remaining notes are on the crystal's structure and ground state.", "r²SCAN puts the magnetic metals Cr, Fe and Co too low in energy beside many of their compounds, so one that has been made can seem unstable, most of all where that element is among its competing phases. r²SCAN puts grey tin, the reference for Sn, about 0.1 eV per atom too far below white tin, the metal (against the real difference in Mehl et al., arXiv:2010.07168). So a metal's formation energy can be about 0.1 eV too high for each Sn atom, as our fit to measured intermetallics also finds, with a wide scatter. That changes its energy above the hull only where elemental Sn is a competing phase.", "r²SCAN can give a metal moments that are too large, or that the real one lacks, and can choose the wrong order."], "caution": "The crystal's structure or ground state is in some doubt; see the notes after the results.", "structure": {"cell": {"a": 6.48, "c": 11.56}, "sites": [["Mn", "2a", 0, 0, 0], ["Mn", "2b", 0, 0, 0.5], ["Co", "4e", 0, 0, 0.2337], ["Sn", "16i", 0.1581, 0.333, 0.3644]], "relaxed_in": "r²SCAN", "starting_structure": "a calculated one from the Alexandria database"}, "values": {"mean_charges_e": {"Mn": 0.48, "Co": -0.37, "Sn": -0.03}, "mean_basin_volumes_Å3": {"Mn": 14.1, "Co": 14.5, "Sn": 23.2}}, "ground_state": {"method": "r²SCAN", "program": "our DFT code", "energy_above_hull_meV_per_atom": 136, "magnetic_order": "ferrimagnetic"}, "notes_on_the_results": {"notes": ["The remaining notes are on the crystal's structure and ground state.", "The crystal's relaxation began in space group I4/mcm with 12 atoms in the primitive cell, and didn't keep that symmetry.", "Another structure of this formula, one from the Materials Project in space group I422, lies 10 meV per atom below the crystal.", "Against the structure on which the magnetic orders were first compared, the lowest one's relaxation strains the crystal by up to 2.1% and shifts atoms by up to 0.18 Å."]}, "run_times": {"this_property": ["Our DFT code, r²SCAN single point with Bader charges (12 atoms, 432 k-points, spin-polarised): 56 s on 16 vCPUs (AMD EPYC)."]}}